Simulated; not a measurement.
{"material": "amorphous B₀.₇Dy₀.₃O₁.₅ on Si", "family": "amorphous insulators on silicon, germanium and other cubic channels", "design": {"channel": "Si", "host": "B", "guest": "Dy", "share": 0.3, "nitrogen": 0}, "what": "one cell of amorphous B₀.₇Dy₀.₃O₁.₅", "formula": "Dy15B35O75", "method": "Quenched from the melt with the learned potential PET-MAD, which also gave the vibrations, and relaxed with its cell in r²SCAN (our DFT code). The gap with vibrations is from one snapshot, so its difference from the gap at rest is noisy. A gap is at Γ. It passes over one filled level for every 20 anions, and up to as many empty ones that are spread over fewer than ten atoms. The optical permittivity is from r²SCAN in VASP.", "check_against_measurements": {"summary": "This method failed its check, against internal photoemission from one group on 12 channels and photoemission from seven groups on silicon. Between channels, a change in the insulator's conduction edge over the channel's valence edge was 0.68 eV off (root mean square), where 0.5 was allowed and predicting no change gives 0.70. A change of insulator was 0.69 eV off for electrons, against 0.64, and 0.87 for holes, against 0.92. Without silica, both were about twice as far off as predicting no change. Against internal photoemission, the conduction edges of insulators other than silica lay 0.5 eV too low on silicon, on average, and 0.5 eV too high on germanium. Barriers for holes were 0.7 eV too high on average, and Al₂O₃'s and HfO₂'s on silicon 0.9 to 2.3 eV too high. Nine of the alloy channels weren't compared, SiGe among them. The channel's gap, which the barrier for electrons subtracts, is unchecked, as are the density, the permittivity and the bonds.", "properties": {}}, "known_limit": "Where our DFT code holds a lanthanide's 4f shell in the core, it uses pslibrary's PAW files with an added f projector. That projector was set by agreement with VASP, so a repeat in VASP isn't wholly independent.", "caveats": ["The learned potential treated Dy as Y. DFT has Dy with its 4f shell in the core, so the edges leave out any 4f levels.", "By our own rule, a cell is partly crystallised if its cations' strongest Bragg peak is over half a perfect crystal's. Glassy ones have 0.15 to 0.4 of it, and some lie between.", "The hybrid's gaps of these glasses can miss those of real films by about 2 eV either way. Silica's is 9.9 eV against a measured 8.9 (Afanas'ev and Stesmans, 2000)."], "quench_ps": 14.7, "partly_crystallised": false, "density_g_cm3": 3.933, "optical_permittivity_zz": 2.518, "gap_ev": {"r2scan": 5.199, "hse06": 6.298, "dielectric_dependent_pbe0": 8.488, "dielectric_dependent_pbe0_with_vibrations": 8.327}, "cations": {"B": {"anions_around": 3.029, "median_bond_angstrom": 1.373}, "Dy": {"anions_around": 7.2, "median_bond_angstrom": 2.325}}, "largest_force_left_ev_angstrom": 0.018, "structure_from_learned_potential": {"lattice_angstrom": [[11.953, 0.0, 0.0], [0.0, 11.953, 0.0], [0.0, 0.0, 11.953]], "sites_fractional": [["O", 0.3548, 0.2994, 0.2566], ["O", 0.7338, 0.1351, 0.0648], ["O", 0.6159, 0.2157, 0.6626], ["O", 0.2451, 0.9542, 0.74], ["B", 0.8809, 0.116, 0.3378], ["Dy", 0.6782, 0.5994, 0.3383], ["B", 0.0435, 0.7962, 0.7066], ["B", 0.0421, 0.1453, 0.46], ["O", 0.236, 0.141, 0.6085], ["O", 0.7102, 0.1261, 0.8043], ["Dy", 0.1176, 0.4272, 0.4716], ["Dy", 0.0899, 0.0759, 0.7106], ["Dy", 0.6283, 0.8463, 0.7215], ["O", 0.0845, 0.8383, 0.0141], ["O", 0.3999, 0.3185, 0.9074], ["O", 0.1497, 0.4779, 0.9029], ["O", 0.9633, 0.3978, 0.3363], ["B", 0.4135, 0.6044, 0.4594], ["B", 0.3318, 0.8546, 0.1613], ["B", 0.4408, 0.3096, 0.8033], ["O", 0.393, 0.7755, 0.1075], ["B", 0.6304, 0.1783, 0.0585], ["B", 0.4885, 0.6903, 0.9158], ["B", 0.2147, 0.8679, 0.8052], ["O", 0.0392, 0.9129, 0.1949], ["B", 0.0939, 0.403, 0.9524], ["B", 0.191, 0.1674, 0.1432], ["B", 0.5788, 0.4418, 0.1715], ["O", 0.9378, 0.9677, 0.0308], ["O", 0.8166, 0.505, 0.4297], ["O", 0.0138, 0.0689, 0.5351], ["O", 0.141, 0.782, 0.7747], ["O", 0.4636, 0.8552, 0.6026], ["B", 0.9653, 0.0236, 0.9325], ["O", 0.8148, 0.4926, 0.2383], ["Dy", 0.5511, 0.464, 0.9437], ["O", 0.7478, 0.4838, 0.6794], ["O", 0.7463, 0.734, 0.2305], ["B", 0.2833, 0.9529, 0.3477], ["Dy", 0.886, 0.5896, 0.5874], ["O", 0.558, 0.551, 0.6558], ["O", 0.7325, 0.8809, 0.5622], ["O", 0.3739, 0.4813, 0.6832], ["B", 0.3962, 0.7611, 0.5966], ["B", 0.7309, 0.7854, 0.4984], ["B", 0.8697, 0.4609, 0.3404], ["B", 0.221, 0.2282, 0.5386], ["O", 0.573, 0.2227, 0.3724], ["Dy", 0.3818, 0.0277, 0.6315], ["O", 0.8703, 0.3538, 0.7702], ["O", 0.0224, 0.246, 0.707], ["O", 0.9909, 0.152, 0.3564], ["O", 0.519, 0.3951, 0.7764], ["O", 0.557, 0.0294, 0.7143], ["O", 0.0989, 0.0968, 0.1614], ["O", 0.5084, 0.3654, 0.5828], ["O", 0.549, 0.7278, 0.2213], ["O", 0.3365, 0.7163, 0.6767], ["B", 0.1959, 0.8626, 0.0077], ["O", 0.3326, 0.9658, 0.4466], ["B", 0.6566, 0.796, 0.2274], ["B", 0.1115, 0.9971, 0.2218], ["Dy", 0.451, 0.3727, 0.4014], ["O", 0.7258, 0.4311, 0.8722], ["O", 0.2797, 0.321, 0.5176], ["O", 0.1199, 0.2293, 0.4727], ["O", 0.5393, 0.6742, 0.0269], ["B", 0.507, 0.2501, 0.6246], ["O", 0.1839, 0.9962, 0.3115], ["O", 0.0578, 0.8132, 0.4317], ["O", 0.2445, 0.8998, 0.1065], ["O", 0.4257, 0.2325, 0.72], ["O", 0.4979, 0.5639, 0.4007], ["O", 0.1916, 0.5172, 0.6302], ["B", 0.2472, 0.3375, 0.2582], ["O", 0.3982, 0.7164, 0.4841], ["O", 0.1692, 0.2726, 0.1935], ["O", 0.2579, 0.8539, 0.9132], ["B", 0.2986, 0.5018, 0.6001], ["B", 0.0171, 0.9046, 0.0811], ["O", 0.991, 0.7029, 0.6748], ["O", 0.2084, 0.4253, 0.3125], ["B", 0.9616, 0.3374, 0.6888], ["O", 0.4185, 0.602, 0.8912], ["O", 0.561, 0.0346, 0.422], ["O", 0.4673, 0.1729, 0.5337], ["O", 0.8302, 0.1828, 0.2605], ["Dy", 0.6708, 0.0839, 0.2642], ["B", 0.7792, 0.4393, 0.1425], ["B", 0.0514, 0.709, 0.4386], ["O", 0.4829, 0.4303, 0.1118], ["Dy", 0.9139, 0.9101, 0.513], ["B", 0.6668, 0.5731, 0.673], ["B", 0.7787, 0.4253, 0.7733], ["B", 0.779, 0.0353, 0.8344], ["O", 0.8375, 0.3584, 0.0929], ["O", 0.6735, 0.4736, 0.1037], ["O", 0.6078, 0.268, 0.9882], ["Dy", 0.5015, 0.8647, 0.4002], ["B", 0.5364, 0.1434, 0.4435], ["O", 0.3338, 0.5252, 0.491], ["O", 0.6348, 0.7456, 0.4504], ["B", 0.6231, 0.1208, 0.7244], ["O", 0.7598, 0.9301, 0.8137], ["O", 0.0652, 0.0334, 0.888], ["O", 0.528, 0.7689, 0.8502], ["O", 0.6309, 0.9039, 0.2496], ["O", 0.0415, 0.6041, 0.4497], ["B", 0.4944, 0.4497, 0.6703], ["Dy", 0.4166, 0.2551, 0.0803], ["O", 0.7142, 0.6742, 0.6736], ["O", 0.594, 0.429, 0.2801], ["O", 0.974, 0.4172, 0.6078], ["Dy", 0.7927, 0.2593, 0.9335], ["O", 0.8323, 0.7355, 0.4752], ["O", 0.3512, 0.8864, 0.2709], ["B", 0.495, 0.7239, 0.1194], ["Dy", 0.9772, 0.2792, 0.1955], ["Dy", 0.2572, 0.6017, 0.7907], ["O", 0.548, 0.1401, 0.1308], ["O", 0.8307, 0.0274, 0.3835], ["O", 0.875, 0.0827, 0.8832], ["O", 0.0378, 0.3303, 0.0055], ["O", 0.2787, 0.1419, 0.0847], ["O", 0.0112, 0.9016, 0.676]]}, "structure_after_r2scan": {"lattice_angstrom": [[12.326, -0.074, 0.175], [-0.074, 11.828, -0.148], [0.175, -0.148, 11.633]], "sites_fractional": [["O", 0.3653, 0.3265, 0.2742], ["O", 0.7208, 0.1229, 0.0685], ["O", 0.6106, 0.2145, 0.6737], ["O", 0.2344, 0.963, 0.7385], ["B", 0.9017, 0.113, 0.3318], ["Dy", 0.6928, 0.6069, 0.3398], ["B", 0.0303, 0.8159, 0.7038], ["B", 0.0505, 0.1551, 0.4657], ["O", 0.2364, 0.1558, 0.6171], ["O", 0.7107, 0.1114, 0.7947], ["Dy", 0.1035, 0.4402, 0.4753], ["Dy", 0.0904, 0.0948, 0.7241], ["Dy", 0.6191, 0.847, 0.7107], ["O", 0.0785, 0.8499, 0.998], ["O", 0.3592, 0.2462, 0.9182], ["O", 0.151, 0.5183, 0.8997], ["O", 0.9631, 0.3976, 0.3295], ["B", 0.4405, 0.5922, 0.4716], ["B", 0.3264, 0.843, 0.1526], ["B", 0.4107, 0.2738, 0.8218], ["O", 0.3926, 0.7684, 0.0958], ["B", 0.618, 0.1628, 0.0679], ["B", 0.4764, 0.6995, 0.9071], ["B", 0.2062, 0.8669, 0.7909], ["O", 0.0376, 0.9132, 0.1923], ["B", 0.112, 0.4459, 0.967], ["B", 0.2167, 0.1531, 0.1716], ["B", 0.5908, 0.438, 0.1568], ["O", 0.9315, 0.9696, 0.0345], ["O", 0.8185, 0.5035, 0.4248], ["O", 0.0206, 0.0796, 0.543], ["O", 0.1289, 0.7869, 0.7536], ["O", 0.466, 0.8644, 0.5852], ["B", 0.9544, 0.0358, 0.9397], ["O", 0.8166, 0.4827, 0.2286], ["Dy", 0.5546, 0.4892, 0.9308], ["O", 0.74, 0.4771, 0.6692], ["O", 0.7358, 0.7233, 0.2027], ["B", 0.2829, 0.9492, 0.3438], ["Dy", 0.8696, 0.5992, 0.584], ["O", 0.5543, 0.5315, 0.7208], ["O", 0.7414, 0.8858, 0.563], ["O", 0.3656, 0.4828, 0.6849], ["B", 0.4, 0.7693, 0.5838], ["B", 0.732, 0.7982, 0.4847], ["B", 0.8708, 0.4571, 0.3318], ["B", 0.2161, 0.2466, 0.5562], ["O", 0.6097, 0.2254, 0.3853], ["Dy", 0.377, 0.0333, 0.6296], ["O", 0.8541, 0.3406, 0.7583], ["O", 0.0273, 0.2681, 0.7083], ["O", 0.0035, 0.1604, 0.3599], ["O", 0.4655, 0.3792, 0.8126], ["O", 0.5514, 0.0247, 0.7127], ["O", 0.1185, 0.0916, 0.1669], ["O", 0.504, 0.3624, 0.6066], ["O", 0.5421, 0.7337, 0.2158], ["O", 0.3328, 0.7406, 0.6674], ["B", 0.1892, 0.852, 0.9973], ["O", 0.3351, 0.9708, 0.441], ["B", 0.6545, 0.7935, 0.2097], ["B", 0.1158, 0.9893, 0.2241], ["Dy", 0.4886, 0.3713, 0.4069], ["O", 0.7027, 0.4082, 0.856], ["O", 0.2691, 0.3479, 0.5483], ["O", 0.1272, 0.2418, 0.4798], ["O", 0.5401, 0.6753, 0.0147], ["B", 0.5059, 0.244, 0.6342], ["O", 0.1807, 0.9794, 0.317], ["O", 0.0534, 0.8212, 0.4357], ["O", 0.2358, 0.8755, 0.1013], ["O", 0.421, 0.2097, 0.7208], ["O", 0.5419, 0.5569, 0.4469], ["O", 0.202, 0.5296, 0.6075], ["B", 0.2566, 0.3471, 0.2694], ["O", 0.4134, 0.7065, 0.4773], ["O", 0.1943, 0.2672, 0.1994], ["O", 0.2492, 0.8376, 0.8977], ["B", 0.2993, 0.4694, 0.5844], ["B", 0.0142, 0.9102, 0.0765], ["O", 0.9656, 0.7358, 0.6567], ["O", 0.1981, 0.4293, 0.3173], ["B", 0.955, 0.3475, 0.69], ["O", 0.4069, 0.6124, 0.8871], ["O", 0.5729, 0.0338, 0.4164], ["O", 0.4757, 0.1756, 0.5278], ["O", 0.861, 0.1654, 0.2401], ["Dy", 0.6942, 0.0802, 0.2616], ["B", 0.79, 0.4227, 0.1302], ["B", 0.043, 0.7163, 0.4412], ["O", 0.4977, 0.4274, 0.0968], ["Dy", 0.9172, 0.9174, 0.5249], ["B", 0.6555, 0.56, 0.6807], ["B", 0.7635, 0.4076, 0.7583], ["B", 0.7735, 0.0204, 0.8313], ["O", 0.852, 0.3425, 0.0798], ["O", 0.6871, 0.4475, 0.0862], ["O", 0.5895, 0.2354, 0.9834], ["Dy", 0.4994, 0.8697, 0.3827], ["B", 0.5562, 0.1437, 0.4443], ["O", 0.3641, 0.5066, 0.4816], ["O", 0.6376, 0.7693, 0.4332], ["B", 0.6195, 0.1135, 0.7254], ["O", 0.7506, 0.9139, 0.8146], ["O", 0.0513, 0.0744, 0.9081], ["O", 0.5138, 0.7821, 0.8443], ["O", 0.6397, 0.9044, 0.2311], ["O", 0.0273, 0.6108, 0.4487], ["B", 0.4725, 0.438, 0.7006], ["Dy", 0.4197, 0.2466, 0.0917], ["O", 0.693, 0.6641, 0.6587], ["O", 0.5982, 0.4437, 0.2705], ["O", 0.9647, 0.4361, 0.6161], ["Dy", 0.7678, 0.2464, 0.931], ["O", 0.823, 0.735, 0.4565], ["O", 0.3465, 0.8802, 0.2631], ["B", 0.4931, 0.7239, 0.1117], ["Dy", 0.0023, 0.2795, 0.1873], ["Dy", 0.2587, 0.6142, 0.7723], ["O", 0.5491, 0.1427, 0.1598], ["O", 0.8484, 0.0299, 0.3866], ["O", 0.8638, 0.0745, 0.8811], ["O", 0.0723, 0.3754, 0.0357], ["O", 0.3125, 0.1113, 0.1505], ["O", 0.0036, 0.927, 0.6956]]}, "run_times": ["r²SCAN and HSE06 on the channel's crystal in our DFT code (8 atoms): 26 s on 16 vCPUs (Intel Xeon).", "melt, quench and vibrations of the glass with PET-MAD, 6 runs (125 atoms): 1,876 to 4,051 s each on 4 vCPUs (AMD EPYC, Intel Xeon).", "r²SCAN relaxation of the glass in our DFT code, 6 runs (125 atoms): 214 to 1,326 s each on 16 vCPUs (AMD EPYC, Intel Xeon).", "levels of the glass in our DFT code, once with HSE06 and twice with dielectric-dependent PBE0, 6 runs (125 atoms): 291 to 507 s each on 16 vCPUs (AMD EPYC, Intel Xeon).", "melt and quench of the insulator on the channel with PET-MAD, 10 runs (229 atoms): 967 to 2,724 s each on 16 vCPUs (AMD EPYC, Intel Xeon).", "r²SCAN relaxation of the stack in our DFT code, 10 runs (229 atoms): 106 to 432 s each on 16 vCPUs (AMD EPYC, Intel Xeon)."]}